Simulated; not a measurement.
{"formula": "La2MnO6", "space_group": "C2/c", "property": "altermagnetism and spin splitting", "method": {"name": "r²SCAN+U (U = 1.7 eV on Mn)", "program": "dft", "known_error": "Its classing of a given order agreed with a second analysis for all 137 antiferromagnets in our tests, so it is as sure as the calculated order and structure."}, "notes": ["These values belong to the calculated collinear order, which may well not be the real one, and another order would have others.", "The remaining notes are on the crystal's structure and ground state.", "In our tests on oxides, the gap in r²SCAN with a U missed measured ones by 0.5 eV on average, and was about as often too wide as too narrow.", "r²SCAN+U can choose the wrong magnetic order, or give one to a crystal that really has none."], "caution": "The crystal's structure or ground state is in some doubt; see the notes after the results.", "values": {"is_altermagnet": false, "largest_spin_moment_within_a_sphere_μB": 0.87}, "structure": {"cell": {"a": 14.524, "b": 4.365, "c": 8.439, "beta": 107.08}, "sites": [["La", "8f", 0.1689, 0.0073, 0.0844], ["Mn", "4e", 0, 0.4609, 0.25], ["O", "8f", 0.0012, 0.2366, 0.4067], ["O", "8f", 0.096, 0.3225, 0.7965], ["O", "8f", 0.2439, 0.4818, 0.622]], "relaxed_in": "r²SCAN+U (U = 1.7 eV on Mn)", "starting_structure": "a guess, made by putting other elements into another crystal's structure, and relaxing or resizing it with learned potentials"}, "ground_state": {"method": "r²SCAN+U", "program": "dft", "energy_above_hull_meV_per_atom": 87, "magnetic_order": "antiferromagnetic", "kind_of_order_is_decided_in_this_method": false}, "notes_on_the_results": {"notes": ["In the calculated order, spins are parallel out to 4.23 Å, and opposed in all of the Mn–Mn pairs at 4.37 Å and in all at 5.83 Å. The real crystal's pattern can be another.", "It isn't an altermagnet, since a translation takes one spin's atoms to the other's, which makes the two spins' bands the same at every k-point. None of the orders that were searched is one.", "The remaining notes are on the crystal's structure and ground state.", "The magnetic order is undecided, since the lowest states are too close to rank with confidence.", "The gap depends on the order: in r²SCAN+U and on the same k-points, another state, with a net moment of 1.0 μB per formula unit, has a gap that is 0.41 eV narrower."]}}